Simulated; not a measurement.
{"material": "amorphous Al₆₇Hf₁₇La₁₆ oxide", "nominal_atomic_percent": {"Al": 25.92, "Hf": 6.58, "La": 6.19, "O": 61.32}, "how_its_cells_were_made": "The learned potential PET-MAD-S 1.6 cooled 6 melts of about 100 atoms (starting temperature 2800 to 3600 K) at 62 to 79 K/ps, with its pressure corrected to DFT's, to 45% of their starting temperature, and then to 300 K in a few ps. VASP, in r²SCAN+rVV10 without spin, then relaxed each glass's atoms and volume at 0 K. Springs kept the hot anions from pairing. So fast a quench leaves more disorder than a real glass has, and the composition may really crystallise or unmix.", "cell": "Number 6 of 6. One cell's values scatter about the glass's.", "atoms_in_the_cell": {"Al": 26, "Hf": 6, "La": 6, "O": 60}, "structure": {"method": "A learned potential's quench, last relaxed in r²SCAN+rVV10 by our DFT code.", "cubic_cell_side_angstrom": 10.676, "positions_angstrom": {"Al": [[4.78, 8.6, 7.37], [10.63, 3.83, 10.44], [1.34, 3.26, 2.29], [8.57, 2.8, 8.79], [3.74, 1.4, 1.4], [4.81, 6.84, 2.87], [9.18, 5.07, 1.81], [2.57, 5.39, 4.54], [8.98, 9.91, 1.72], [10.09, 0.45, 7.08], [10.64, 6.81, 0.03], [10.31, 8.11, 6.57], [9.92, 5.01, 6.93], [5.51, 2.59, 3.97], [10.58, 7.34, 3.27], [5.0, 5.42, 5.84], [5.95, 10.36, 1.45], [10.6, 2.75, 5.13], [2.59, 3.07, 10.04], [5.04, 5.75, 10.66], [8.27, 0.98, 4.51], [5.58, 0.4, 5.93], [2.33, 3.72, 7.13], [3.81, 4.14, 2.11], [4.05, 8.65, 10.29], [2.08, 8.24, 1.68]], "Hf": [[0.66, 0.4, 2.93], [7.75, 4.61, 4.28], [2.64, 0.92, 6.19], [7.49, 7.75, 0.98], [5.1, 2.91, 8.41], [6.94, 3.01, 0.58]], "La": [[2.55, 8.49, 4.79], [0.97, 10.32, 9.75], [7.78, 8.32, 4.41], [7.15, 6.32, 7.92], [7.34, 10.43, 8.94], [2.16, 6.59, 8.43]], "O": [[3.69, 9.03, 8.64], [9.21, 5.86, 3.38], [6.83, 1.1, 0.85], [7.32, 2.42, 4.16], [1.11, 9.03, 2.95], [5.82, 1.1, 7.5], [6.51, 8.71, 7.66], [9.46, 9.52, 7.24], [6.53, 6.57, 10.28], [5.62, 4.27, 4.44], [4.6, 1.52, 4.98], [0.95, 2.53, 9.84], [5.44, 4.06, 10.29], [7.68, 4.18, 2.13], [0.24, 2.42, 3.46], [2.61, 9.32, 0.41], [5.67, 9.15, 0.16], [10.5, 10.65, 1.1], [6.5, 7.16, 2.7], [4.13, 6.37, 4.42], [0.83, 6.98, 1.56], [5.69, 4.39, 7.27], [7.23, 9.59, 2.3], [4.67, 6.9, 6.96], [2.57, 3.86, 0.94], [9.27, 0.18, 3.3], [1.16, 0.33, 7.39], [0.52, 8.06, 9.63], [3.57, 7.97, 2.51], [3.25, 4.78, 6.04], [1.38, 8.01, 6.74], [3.79, 1.78, 10.32], [9.0, 6.31, 0.56], [1.31, 6.5, 4.18], [7.07, 10.55, 5.18], [0.91, 4.78, 7.23], [2.58, 4.09, 3.37], [9.49, 4.12, 5.39], [3.14, 4.18, 8.79], [9.6, 1.37, 5.65], [8.43, 9.28, 0.04], [1.48, 2.62, 5.92], [9.2, 8.22, 2.36], [4.72, 5.53, 1.72], [4.48, 0.09, 2.17], [6.94, 2.37, 9.25], [9.42, 6.68, 7.11], [3.79, 6.89, 10.24], [1.82, 0.16, 4.59], [9.29, 1.26, 8.41], [4.27, 9.83, 6.12], [7.01, 6.08, 5.45], [0.46, 5.38, 9.83], [3.42, 2.26, 7.43], [8.7, 4.26, 7.92], [2.05, 1.57, 1.95], [10.01, 8.16, 4.83], [10.65, 4.12, 1.53], [8.9, 3.34, 10.47], [4.86, 2.72, 2.24]]}}, "density": {"method": "The volume that VASP's r²SCAN+rVV10 gave after the learned potential's quench.", "known_error": "It was 4% from the measured density (root mean square) in 45 oxide glasses and dense films.", "g_per_cm3": 4.87}, "thermal_conductivity": {"method": "Calculated by the harmonic theory of Allen and Feldman, in r²SCAN+rVV10 without spin, by our plane-wave PAW DFT code. That relaxed the cell's atoms again at its volume, to 0.003 eV/Å, and found its force constants by perturbation theory, at 500 eV and Γ. They were interpolated to 4×4×4 wavevectors, with the long-ranged forces of the Born charges. A mode's diffusivity sums its couplings to the others by the heat flux, and we gave that sum's delta function a Gaussian's standard deviation of 1.3 meV, which is four spacings of the lower half of the modes. The modes have Bose–Einstein statistics, and the structure is frozen at every temperature. Anharmonicity, the long free paths of sound waves, any electrons' heat and a film's interfaces are left out.", "known_error": "It usually reads low, and it failed its check on films. For about 55 bulk oxide glasses at room temperature, it gave a median 0.8 of the measured value, and 0.65 to 1.1 for eight in ten. About a quarter of those were measured as diffusivities, which we multiplied by our own heat capacities. For 19 oxide and nitride films the median was 0.8 too, but that range was 0.5 to 1.6, and it predicted the changes between one laboratory's films no better than assuming none. In–Zn and In–Ga–Zn oxides read 0.45 to 0.75, and no oxide of Hf or Zr could be checked. Other temperatures are nearly unchecked, and the cold values can be much lower still, as Si₃N₄'s was at 100 K.", "at_300_k_w_per_m_k": 0.918, "along_x_y_and_z_at_300_k_w_per_m_k": [0.888, 0.979, 0.886], "by_temperature_w_per_m_k": {"100 K": 0.405, "150 K": 0.595, "200 K": 0.737, "250 K": 0.841, "300 K": 0.918, "400 K": 1.02, "500 K": 1.07, "600 K": 1.11}}, "dielectric_response": {"method": "Perturbation theory in r²SCAN+rVV10 by our DFT code, on a shifted 2×2×2 mesh, with the ions' part from the harmonic modes at Γ. One soft mode can dominate that part in a cell.", "known_error": "These weren't themselves checked against measurements. In 356 oxide cells both constants were a median 2% above those of a method in VASP, whose static constant erred by about 25% against measured oxides. That one was 1.6 to 1.8 times too high for five of nine films with much La or Zr, and only 0.4 to 0.6 of the four highest measured constants, those of Nb₂O₅, SrTa₂O₆, LaLuO₃ and a bismuth borate.", "electronic_dielectric_constant": 3.28, "static_dielectric_constant": 12.0, "mean_born_charges_e": {"Al": 2.73, "Hf": 4.66, "La": 4.04, "O": -2.05}}, "run_times": ["r²SCAN+rVV10 relaxation, perturbation theory with a field and Allen–Feldman sums in our DFT code (98 atoms): 497 s on 16 vCPUs (AMD EPYC)."]}